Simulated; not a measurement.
{"formula": "Bi12TiO20", "space_group": "I23", "property": "point defect", "of": {"defect": "N on O's site", "site": ["O", "8c", 0.1932, 0.1932, 0.1932]}, "method": {"name": "HSE06 supercell at one k-point, with the atoms held where r²SCAN left them after a search in PBEsol, and corrected for its size", "program": "VASP 6.6.1, with our DFT code for the band gap and the permittivities, and pydefect 0.10.1 for the correction", "known_error": "Only two deep acceptors' levels were checked, which were 0.06 and 0.13 eV deeper than measured."}, "notes": ["Charges from +3 to −1 were calculated, in a supercell of 66 atoms whose images lie 10.2 Å apart. There, at one mean-value k-point, away from Γ, VASP relaxed 23 defect structures with PBEsol, and then, with r²SCAN, the best at each charge that the defect held. A relaxation stops, often at its first step in the second functional, once it is predicted to gain under 4 meV more in the first or 8 meV in the second, and that gain is counted. One that runs out of steps may have up to 50 meV left. The size correction (after Kumagai and Oba) uses a static permittivity of 42. Of three sites it is on the one that is lowest at a charge of −1, by 0.03 and 0.35 eV in PBEsol. Its other charges were started only there, and on another site its levels may differ.", "Each charge's spin was chosen at a k-point that splits degenerate levels, and in PBEsol unless another came close there, so a higher one may be the true one. Only the nearest neighbours are listed, so longer bonds may be left out.", "In such a compound of Bi and Ti, HSE06's gap may be too wide as well as too narrow, and the levels' depths err with it.", "The remaining notes are on the crystal's structure and ground state.", "With spin–orbit coupling a gap in r²SCAN is usually too narrow, so it needn't be nearer the real one than the gap without."], "caution": "Some of these results are doubtful; see the notes after them.", "values": {"host_band_gap_eV": 3.53, "stable_charges": null, "transition_levels": [{"charges": "+3/+2", "above_valence_band_eV": 1.25, "below_conduction_band_eV": 2.28}, {"charges": "+2/-1", "above_valence_band_eV": null, "below_conduction_band_eV": null}]}, "structure": {"cell": {"a": 10.216}, "sites": [["Bi", "24f", 0.0159, 0.1769, 0.3189], ["Ti", "2a", 0, 0, 0], ["O", "8c", 0.1932, 0.1932, 0.1932], ["O", "8c", 0.3967, 0.3967, 0.3967], ["O", "24f", 0.0125, 0.3667, 0.7479]], "relaxed_in": "r²SCAN", "starting_structure": "a calculated one from the Materials Project"}, "ground_state": {"method": "r²SCAN", "program": "our DFT code", "energy_above_hull_meV_per_atom": 0, "magnetic_order": "none"}, "notes_on_the_results": {"notes": ["VASP then ran HSE06 on five of the defect's structures and on the perfect cell, with the atoms held. Those are the states that were stable in r²SCAN or might become so, and the hybrid hasn't tested any other charge. The valence-band top is the perfect cell's highest level, moved by r²SCAN's step from its k-point to the true top, and the gap of 3.5 eV is HSE06's by our DFT code. These values leave out spin–orbit coupling, which narrows the ground state's gap by 0.29 eV.", "The study in r²SCAN has these doubts. The closed shell at a charge of +1 came out unstable beside a stable open one, from whose structure it wasn't started. So a lower form or spin of it may have been missed, and its energy and levels aren't settled. The hybrid ran only on its structures, so a level beside a charge of +1 isn't settled here either.", "As the Fermi level rises through the gap, the defect's charge seems to go from +3 to +2, then −1. (+3/+2) lies 1.25 eV above the valence-band top and 2.28 eV below the conduction-band bottom. (+2/−1) isn't settled, and came out 1.31 eV above the valence-band top and 2.22 eV below the conduction-band bottom. It takes more than one electron at once (negative U), and there the charge +1 lies 0.68 eV higher and 0 lies 0.33 eV higher.", "Counting from the valence-band top, the study from r²SCAN's energies, in the same gap, has (+3/+2) at 1.23 eV; (+2/−1) at 1.23 eV. Not all of that study's levels are settled.", "At a charge of −1, it has 3 Bi at 2.18 Å, where O had 3 Bi at 2.23 Å. At a charge of +2, with one unpaired electron and 88% of the atoms' spin on one N and one O, it has 1 O at 1.33 Å and 1 Bi at 2.24 Å, where O had 3 Bi at 2.23 Å (of which 2 Bi are now 2.50 to 3.78 Å away), and lies 1.4 Å off the site, and one Bi atom has moved 0.7 Å off its site. At a charge of +3, with two unpaired electrons and 87% of the atoms' spin on one N and one O, it has 1 O at 1.29 Å, where O had 3 Bi at 2.23 Å (of which 3 Bi are now 2.47 to 3.07 Å away), and lies 0.6 Å off the site, and one O atom has moved 1.0 Å towards the defect's site.", "At a charge of +3, HSE06 leaves a force of 1.5 eV/Å, net of any in the perfect cell, on an atom, so that state might gain up to some tenths of an eV by relaxing.", "In r²SCAN another spin lay about as low at a charge of +3. The hybrid wasn't run with that spin, so such a charge may be more stable than it seems here.", "The remaining notes are on the crystal's structure and ground state.", "The ground state's band edges weren't searched for again with spin–orbit coupling, so its gap with that may be too wide.", "Without spin–orbit coupling, a wide gap in r²SCAN of an oxide of Bi is typically within about 10% of the measured edge of absorption."]}, "run_times": {"this_property": ["Our DFT code, r²SCAN single point (33 atoms, 5×5×5 k-mesh): 18 s on 16 vCPUs (AMD EPYC).", "Our DFT code, HSE06 single point with band energies (33 atoms, 3×3×3 k-mesh, bands at 2 k-points): 2.4 min on 16 vCPUs (AMD EPYC).", "Our DFT code, r²SCAN single point with band energies (33 atoms, 32 k-points, bands at 4 k-points): 29 s on 4 vCPUs (AMD EPYC).", "Our DFT code, r²SCAN DFPT Γ-point phonons, permittivity and Born charges with their ground state (33 atoms, 3×3×3 k-mesh, further k-points of its own for the field's response): 3.2 min on 16 vCPUs (AMD EPYC).", "pydefect, finite-size charge corrections, 29 runs: 2 to 3 s each on 4 vCPUs (AMD EPYC), summing to 72 s.", "Its runs, timed or not, include those on the perfect crystal, and the semilocal search for the defect's structures."]}}